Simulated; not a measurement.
{"step": "CH3C(CH2)CH2* → tmm* + H*", "abbreviations": {"tmm": "trimethylenemethane, C4H6"}, "face": "β-Mo₂N(001)", "about": "Part of a network of reactions for the thermal atomic layer deposition of Mo2N on itself. The slab was cut from the crystal at rev-vdW-DF2's lattice (a = 4.244, c = 7.987 Å), and is 10.3 Å thick, with its lowest 67% of atoms held and Mo and N outermost. In rev-vdW-DF2 it had the lowest surface energy of 12 endings with the film's own formula, of 8 low-index faces that aren't polar, each in its smallest cell. In rev-vdW-DF2's tests of this slab with Cl, CO and an adatom, a finer k-mesh than the energies' moved an energy of adsorption by up to 0.03 eV (1.3%), a wider cell (where the site was the same) by 0.01 eV (0.4%), and more held layers by 0.01 eV (0.6%), where the percentages are of those energies' mean size. In rev-vdW-DF2 3.5% of the bulk crystal's phonon modes are imaginary, down to 125i cm⁻¹, so it may distort, though this slab didn't. By that functional's static energies this ending would take up more N wherever the film is stable, so a lone fragment here binds to a face that would probably be partly covered. Vibrations are taken on a rigid slab, so by the reduced mass the stretch of a bond to one of its N, other than H's, can be a quarter or more too low. The film is taken to be this form of the crystal, though it may grow in another, or be amorphous.", "method": "Plane-wave PAW DFT in our DFT code. rev-vdW-DF2 made the structures and vibrations, from starts that learned potentials proposed, and r²SCAN+rVV10, optB88-vdW and RPBE are single points on those structures. optB88-vdW is close kin to rev-vdW-DF2, so their agreement shows little, and RPBE has no dispersion, so it binds large fragments too weakly. A star marks what is adsorbed. Each fragment is alone in its cell on a clean face, where a film that grows is crowded and rough. Energies are electronic, with no zero-point energy unless they say so. The slab is Mo72N36, with its lowest 72 atoms held, in a cell of 1.08 nm² by 27.5 Å, with a dipole correction. Its k-mesh is 2×2 shifted for structures and 3×3 shifted for energies, which are extrapolated from a Gaussian smearing of 0.2 eV. Each energy had a search for lower electronic states. rev-vdW-DF2's also tested for a magnet, and the other methods have spin only where it found one. Wavenumbers are with the slab held still, so by the reduced mass the stretch of a bond to one of its atoms is too low, by up to about half where that atom is much the lighter. Reactants and products are each at their lowest found, and apart, from runs that aren't among those timed here. Atoms count as bonded within 1.22 times the sum of their covalent radii plus 0.1 Å, and hollows of different stacking aren't told apart.", "search": "The learned potential PET-MAD began 18 scans and 40 guesses with the bonds half made, and refined the lowest, which it also tried at 24 other places. Another learned potential climbed from 32 copies of the lowest tops. DFT tried 3 of the lowest paths, and a lower one may exist. Moves between sites and conformers are taken to be faster than the step. One calculator jumped between all these structures, which is the likely cause of any warning on its trajectory's energy.", "known_errors": ["Against 15 barriers of small molecules on Ru, Rh, Ir and NiAl, derived from measurements (three are those of functionals that match molecular beams, one of them RPBE), the mean absolute error was 0.41 eV (46% of the mean size) in rev-vdW-DF2, 0.50 (55%) in r²SCAN+rVV10, 0.35 (39%) in optB88-vdW and 0.16 (18%) in RPBE. On average rev-vdW-DF2 put the 7 from the gas 0.56 eV (77%) too low, the 5 splittings on the surface 0.29 eV (31%) too low and the 3 recombinations 0.28 eV (22%) too high. In rev-vdW-DF2, 29 differences between them of over 0.2 eV (0.87 on average) were 58% off, and 86% had the right sign. So rev-vdW-DF2 missed our pass mark (0.2 eV and 25%, with differences under 50% off and 85% right in sign). RPBE met it. Trends between faces are barely tested. No measured case had a halogen, a precursor or a large ligand, or was on Mo or a silicide.", "A random 162 steps were searched again on PET-MAD alone, about three times as hard and from another seed. In rev-vdW-DF2 its top was over 0.1 eV lower (about 14% of a typical barrier) in 24, and that much higher in 11. Only 10 of the lower ones were converged saddles that lead to the products, and those were at most 0.5 eV lower.", "As a test of the program alone, VASP made r²SCAN+rVV10 single points on the same structures for 1099 steps of smaller fragments without spin. Its barriers differed from our DFT code's by a mean 0.004 eV (0.6% of their mean size), and by at most 0.03."], "outcome": "The top is a saddle that was converged on DFT's forces, with a negative curvature along its mode. DFT relaxations from its two sides gave the structures before and after it. Those could stop at 0.05 eV/Å, so either may be a shelf and no true minimum.", "top_above_the_reactants_eV": {"rev-vdW-DF2": 0.27, "r²SCAN+rVV10": 0.35, "optB88-vdW": 0.4, "RPBE": 0.57, "range": "0.30 eV, 75% of their mean size (0.13 eV without RPBE)"}, "reaction_energy_eV": {"rev-vdW-DF2": -0.58, "r²SCAN+rVV10": -0.53, "optB88-vdW": -0.45, "RPBE": -0.26, "range": "0.32 eV, 70% of their mean size (0.13 eV without RPBE)", "signs": "agree"}, "rates": {"about": "By transition-state theory, at kT/h over the highest in free energy of the top and the two sides, with no tunnelling, diffusion or count of equivalent paths. Where two fragments meet, a constant is per site, and is to be multiplied by both coverages. The adsorbate's atoms vibrate harmonically on a rigid slab, with imaginary modes and those under 50 cm⁻¹ raised to that, which understates the entropy of what is loosely bound.", "°C": [200, 300, 400], "forward": {"rev-vdW-DF2_zero_point_change_to_the_top_eV": -0.17, "rev-vdW-DF2_prefactor_over_the_top_at_300_°C_per_s": "2.4e+12", "log10_rate_constant_per_s": {"rev-vdW-DF2": [11.2, 11.5, 11.6], "r²SCAN+rVV10": [10.4, 10.8, 11.1], "optB88-vdW": [9.9, 10.4, 10.7], "RPBE": [8.1, 8.9, 9.5], "range": [3.1, 2.6, 2.1], "range_without_RPBE": [1.3, 1.1, 0.9]}}, "backward": {"rev-vdW-DF2_zero_point_change_to_the_top_eV": 0.03, "rev-vdW-DF2_prefactor_over_the_top_at_300_°C_per_s": "1.1e+13", "log10_rate_constant_per_s": {"rev-vdW-DF2": [3.6, 5.3, 6.5], "r²SCAN+rVV10": [3.3, 5.0, 6.3], "optB88-vdW": [3.7, 5.4, 6.5], "RPBE": [3.9, 5.5, 6.7], "range": [0.6, 0.5, 0.4], "range_without_RPBE": [0.4, 0.4, 0.2]}}}, "in_rev-vdW-DF2": {"apart": {"CH3C(CH2)CH2*": "C to 1 Mo (×3)", "tmm*": "C to 1 Mo (×3); C to 2 Mo", "H*": "H to 4 Mo"}, "along_the_path": {"before": {"eV_against_the_top_on_the_structures_mesh": -0.26, "parting_C8–H9_Å": 1.17, "bonded": "C to 2 Mo (×2); C to 1 Mo (×2); H to 1 Mo"}, "top": {"eV_against_the_top_on_the_structures_mesh": 0.0, "parting_C8–H9_Å": 1.56, "bonded": "C to 2 Mo; C to 1 Mo (×3); H to 1 Mo"}, "after": {"eV_against_the_top_on_the_structures_mesh": -0.82, "parting_C8–H9_Å": 3.15, "bonded": "C to 2 Mo; C to 1 Mo (×3); H to 3 Mo"}}, "at_the_top": {"bonds_to_the_slab_Å": {"C1–Mo(s)": [2.34, 2.36], "C4–Mo(s)": [2.59], "C5–Mo(s)": [2.22], "C8–Mo(s)": [2.37], "H9–Mo(s)": [1.78]}, "own_bonds_Å": {"C1–C4": 1.48, "C4–C5": 1.46, "C4–C8": 1.45}, "bader_charge_e": -0.9, "bader_charges_e": {"C1": -0.35, "C4": -0.09, "C5": -0.23, "C8": -0.15}, "work_function_eV": {"clean": 4.15, "with_it": 3.81}, "d_band_centre_of_the_bonded_atoms_when_clean_eV": -0.3, "largest_move_of_a_slab_atom_Å": 0.13, "wavenumbers_cm-1": "905i 125 171 197 273 336 361 384 419 461 478 581 677 821 868 900 991 1004 1018 1058 1086 1262 1282 1347 1407 1417 1733 2695 2736 2980 2995 3052 3067", "structure_Å": "C1 0.00 0.00 1.49; H2 -0.57 -0.87 1.90; H3 -0.51 0.89 1.95; C4 1.44 -0.03 1.79; C5 2.14 1.24 1.91; H6 3.11 1.19 2.41; H7 1.51 2.06 2.29; C8 2.08 -1.27 2.17; H9 2.98 -2.20 1.29; H10 2.95 -1.15 2.83; H11 1.40 -2.07 2.51; Mo(s) -0.67 -1.35 -0.31; Mo(s) -0.68 1.46 -0.24; Mo(s) 2.28 -1.49 -0.18; Mo(s) 2.27 1.52 -0.29"}}, "doubts": ["Some of these results are doubtful; see the notes after them."], "notes_on_the_results": {"doubts": ["tmm* had the program's warning on its electronic state: density in vacuum."]}, "run_times": ["a search for a fragment's poses with the learned potential PET-MAD (119 atoms): 440 s on 16 vCPUs (AMD EPYC).", "a search for a step's saddles with the learned potential PET-MAD (119 atoms): 958 s on 16 vCPUs (Intel Xeon).", "rev-vdW-DF2 search for a saddle and its ends in our DFT code, with the learned potential PET-MAD choosing the steps, 2 runs (119 atoms): 701 to 704 s each on 16 vCPUs (AMD EPYC).", "rev-vdW-DF2 relaxation of a slab in our DFT code (108 atoms): 56 s on 16 vCPUs (AMD EPYC).", "rev-vdW-DF2 single point on a slab in our DFT code, with a search for lower electronic states, 3 runs (108 to 119 atoms): 31 to 1,487 s each on 16 vCPUs (AMD EPYC, Intel Xeon).", "r²SCAN+rVV10 single point on a slab in our DFT code, with a search for lower electronic states, 2 runs (108 to 119 atoms): 227 to 334 s each on 16 vCPUs (AMD EPYC, Intel Xeon).", "optB88-vdW single point on a slab in our DFT code, with a search for lower electronic states, 2 runs (108 to 119 atoms): 78 to 95 s each on 16 vCPUs (AMD EPYC, Intel Xeon).", "RPBE single point on a slab in our DFT code, with a search for lower electronic states, 2 runs (108 to 119 atoms): 122 to 123 s each on 16 vCPUs (Intel Xeon).", "searches for saddles and their ends with a learned potential, and not DFT (119 atoms): 16 s on one shared H100.", "rev-vdW-DF2 force constants of an adsorbate by finite differences in our DFT code, 2 runs (119 atoms): 962 to 1,716 s each on 16 vCPUs (Intel Xeon)."]}